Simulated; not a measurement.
{"formula": "CaMn2B6", "space_group": "Immm", "property": "Bader charges", "method": {"name": "r²SCAN, with Bader's analysis of the density", "program": "our DFT code", "known_error": "In our tests on over 100 crystals, our DFT code's and VASP's mean charges of an element differed by 0.01 e in the median, and by about 0.3 e at most, in perchlorates, where our DFT code's match a calculation with all the electrons."}, "notes": ["A Bader charge is not an oxidation state: in a salt it's usually smaller, and in an alloy it also counts how the atoms share the space.", "Our own script averages the atoms' charges, and gives any maximum of the density on a bond between two like atoms of a non-metal or metalloid to those atoms.", "Electrons between the atoms, as in an electride, count as an atom's unless the density has a maximum there.", "The remaining notes are on the crystal's structure and ground state.", "r²SCAN can give a metal moments that are too large, or that the real one lacks, and can choose the wrong order."], "structure": {"cell": {"a": 3.066, "b": 6.56, "c": 8.244}, "sites": [["Ca", "2a", 0, 0, 0], ["Mn", "4j", 0.5, 0, 0.3417], ["B", "4h", 0, 0.1368, 0.5], ["B", "8l", 0, 0.2327, 0.3024]], "relaxed_in": "r²SCAN", "starting_structure": "a calculated one from the Open Quantum Materials Database"}, "values": {"mean_charges_e": {"Ca": 1.38, "Mn": 0.78, "B": -0.49}, "mean_basin_volumes_Å3": {"Ca": 11.7, "Mn": 9.1, "B": 8.8}}, "ground_state": {"method": "r²SCAN", "program": "our DFT code", "energy_above_hull_meV_per_atom": 11, "magnetic_order": "antiferromagnetic"}, "run_times": {"this_property": ["Our DFT code, r²SCAN single point with Bader charges (18 atoms, 540 k-points, spin-polarised): 25 s on 16 vCPUs (AMD EPYC)."]}}